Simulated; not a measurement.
{"formula": "Ta2Ni3Pt2", "space_group": "C2/m", "property": "orbital make-up of the electronic states", "method": {"name": "r²SCAN, with Löwdin's projections of the states", "program": "our DFT code", "known_error": "In our tests on 61 crystals, our DFT code and VASP agreed within 0.05 eV on a centre and 1 point on a share nine times in ten, but another choice of orbitals often changes a share by 10 to 60% of itself, and typically moves a centre by 0.1 eV, or by 0.3 for an early metal's d and 0.7 for a metal's p."}, "notes": ["Our DFT code projects the states on free atoms' orbitals, made orthogonal by Löwdin's method, and our own script averages over energy, so counts and shares are approximate.", "A shell's centre is the mean energy of the middle 80% of its filled states, over all its element's atoms, and its marks are the means around their 10% and 90% points. Its count includes its share of the bonds, so a formally empty shell has one too.", "Energies are from the Fermi level, and states are counted down to −12 eV, or −17 for Ta 5d. A shell may have gaps between its marks, so its centre is a mean and needn't be a level. Weight in a distant band can pull a mark far out, and the centre too.", "Densities of states are of both spins, and are converged to about 5%, except beside narrow peaks and in dips. Those at the Fermi level are averaged over about 0.1 eV, so beside a steep edge they take in its tail.", "The rest of the states lies in shells that aren't named, such as most elements' outer s, or in no orbital, as between the atoms. Most metals' empty p shells aren't projected on, so their neighbours' counts and shares take in part of that weight.", "These states are calculated without spin–orbit coupling, which would split Pt 5d and Ta 5d."], "values": {"filled_shells": {"Ta 5d": {"electrons_per_atom": 4.0, "centre_eV": -3.5, "lower_mark_eV": -6.2, "upper_mark_eV": -0.9}, "Ni 3d": {"electrons_per_atom": 8.8, "centre_eV": -2.26, "lower_mark_eV": -4.0, "upper_mark_eV": -1.0}, "Pt 5d": {"electrons_per_atom": 8.9, "centre_eV": -4.29, "lower_mark_eV": -6.2, "upper_mark_eV": -1.8}}, "states_at_the_fermi_level_per_eV_per_atom": 0.45, "mean_states_per_eV_per_atom_in_ranges_from_the_fermi_level": {"−1.5 to 0 eV": 0.98, "−0.3 to 0 eV": 0.44, "0 to 0.3 eV": 0.45, "0 to 1.5 eV": 0.6}, "shares_at_the_fermi_level_percent": {"Ni 3d": 36, "Ta 5d": 34, "Pt 5d": 11, "the rest": 18}, "states_at_the_fermi_level_per_eV_per_atom_of_its_element": {"Ta 5d": 0.53, "Ni 3d": 0.38, "Pt 5d": 0.18}}, "structure": {"cell": {"a": 8.689, "b": 3.639, "c": 6.151, "beta": 96.31}, "sites": [["Ta", "4i", 0.42, 0, 0.2613], ["Ni", "2a", 0, 0, 0], ["Ni", "4i", 0.2889, 0, 0.8782], ["Pt", "4i", 0.1377, 0, 0.4091]], "relaxed_in": "r²SCAN", "starting_structure": "a calculated one from the Alexandria database"}, "ground_state": {"method": "r²SCAN", "program": "our DFT code", "energy_above_hull_meV_per_atom": 23, "magnetic_order": "none"}, "notes_on_the_results": {"notes": ["Within 1.5 eV of the Fermi level the density of states, per eV and atom and averaged over about 0.1 eV, is highest (1.76) at the lower end of that range. Within 1.5 eV of the Fermi level it is lowest (0.33) at −0.50 eV."]}, "run_times": {"this_property": ["Our DFT code, r²SCAN single point with density of states (7 atoms, 726 k-points, 4,400-point k-mesh for the density of states): 44 s on 16 vCPUs (AMD EPYC)."]}}